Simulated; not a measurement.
{"formula": "SrLaPtAu", "space_group": "Amm2", "property": "relaxed structure and formation energy", "method": {"name": "r²SCAN", "program": "our DFT code", "known_error": "On alloys and other crystals with few anions or none in our tests, it missed measured formation enthalpies by 0.05 eV per atom and volumes by 1.5% on average. Its competing phases and elements may have used any of our builds. Put on one zero, their energies agreed within 0.13 meV per atom in nine of ten, but about one magnetic run in fifty ended in another state."}, "notes": ["A learned potential took the relaxation's first steps, and DFT finished it. No distortion of lower symmetry was looked for, except any that an order of spins or orbitals brings, so the crystal may be unstable against one.", "The values with spin–orbit coupling rest on a further run, with no atom moved. All the others leave it out. In our tests on six compounds, our DFT code and VASP differed by 0.01 eV per atom on average in the coupling's effect on the formation energy.", "The hull is built from a list of measured and predicted phases of these elements, in the same method. Most of those were relaxed by a learned potential and then loosely by DFT, which in a few left the potential's cell as it was.", "In our tests the cohesive energies of 22 transition metals missed by 0.4 eV per atom on average, and a compound carries its elements' errors in proportion.", "The states at the Fermi level are averaged over about 0.1 eV.", "Our list of phases has no other structure of this formula, so none was compared."], "structure": {"cell": {"a": 4.504, "b": 4.108, "c": 11.68}, "sites": [["Sr", "2a", 0, 0, 0], ["La", "2b", 0.5, 0, 0.274], ["Pt", "2a", 0, 0, 0.7315], ["Au", "2b", 0.5, 0, 0.5614]], "relaxed_in": "r²SCAN", "before_relaxation": {"source": "a calculated one from the Alexandria database", "space_group": "Amm2", "cell": {"a": 4.538, "b": 4.111, "c": 11.741}, "sites": [["Sr", "2a", 0, 0, 0], ["La", "2b", 0.5, 0, 0.2741], ["Pt", "2a", 0, 0, 0.7329], ["Au", "2b", 0.5, 0, 0.5618]]}}, "values": {"formation_energy_eV_per_atom": -0.976, "energy_above_hull_meV_per_atom": 72, "cohesive_energy_eV_per_atom": 4.68, "band_gap_eV": 0.0, "states_at_fermi_level_per_eV_per_atom": 0.72, "unenhanced_sommerfeld_coefficient_mJ_per_K2_per_mol_of_atoms": 1.71, "density_g_per_cm3": 9.51, "volume_Å3_per_atom": 27.01, "magnetic_order": "none", "formation_energy_with_spin_orbit_eV_per_atom": -0.957, "band_gap_with_spin_orbit_eV": 0.0, "states_at_fermi_level_with_spin_orbit_per_eV_per_atom": 0.71, "dimensions_of_bonding": 3, "is_polar": true, "nearest_neighbours_Å": {"Pt–Au": 3.0, "La–Pt": 3.09, "Sr–Au": 3.13}, "neighbours": {"Sr": "4 Au at 3.13 Å and 3 Pt (1 at 3.14 and 2 at 3.40 Å)", "La": "4 Pt at 3.09 Å and 3 Au (2 at 3.22 and 1 at 3.36 Å)", "Pt": "2 Au at 3.00 Å, 4 La at 3.09 Å and 3 Sr (1 at 3.14 and 2 at 3.40 Å)", "Au": "2 Pt at 3.00 Å, 4 Sr at 3.13 Å and 3 La (2 at 3.22 and 1 at 3.36 Å)"}, "shortest_distances_of_other_pairs_Å": {"Sr–La": 3.91}, "lowest_mixture_of_other_formulas": [{"formula": "SrAu", "space_group": "P2_1/m", "share_of_atoms": 0.5, "formation_energy_eV_per_atom": -0.822, "structure_is_from": "the Materials Project"}, {"formula": "LaPt", "space_group": "Cmcm", "share_of_atoms": 0.5, "formation_energy_eV_per_atom": -1.273, "structure_is_from": "the Materials Project"}], "energy_above_that_mixture_meV_per_atom": 72}, "notes_on_the_results": {"notes": ["The formation energy is relative to fcc Sr (ferromagnetic in r²SCAN, unlike the real metal; the moments lower that metal by about 8 meV per Sr atom), double hcp La, fcc Pt and fcc Au.", "No lower state came from starting with parallel or opposed spins."]}, "run_times": {"relaxation_and_ground_state": ["The learned potential PET-MAD, first guess at the structure, which DFT may not use (4 atoms): 10 s on 4 vCPUs (Intel Xeon).", "Our DFT code, r²SCAN single point, 9 runs: from 8 s (4 atoms, 384 k-points, light settings) to 34 s (8 atoms, 160 k-points, spin-polarised, light settings) on 4 vCPUs (Intel Xeon), summing to 2.8 min.", "Our DFT code, r²SCAN single point, 2 runs (8 atoms, 192 k-points, spin-polarised, light settings): 11 to 14 s each on 16 vCPUs (AMD EPYC).", "Our DFT code, r²SCAN relaxation (4 atoms, 420 k-points, 5 steps): 33 s on 4 vCPUs (Intel Xeon).", "Our DFT code, r²SCAN relaxation (4 atoms, 1,920 k-points, 4 steps): 25 s on 16 vCPUs (Intel Xeon).", "Our DFT code, r²SCAN single point with band energies (4 atoms, 400 k-points, bands at 318 k-points): 52 s on 4 vCPUs (Intel Xeon).", "Our DFT code, r²SCAN single point with density of states (4 atoms, 1,500 k-points): 50 s on 4 vCPUs (Intel Xeon).", "Our DFT code, r²SCAN+SOC single point with density of states (4 atoms, 1,500 k-points): 29 s on 16 vCPUs (AMD EPYC).", "Together these used 42 vCPU-minutes."]}}